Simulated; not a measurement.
{"formula": "LiPaAsN", "space_group": "P4/nmm", "property": "orbital make-up of the electronic states", "method": {"name": "r²SCAN, with Löwdin's projections of the states", "program": "our DFT code", "known_error": "In our tests on 61 crystals, our DFT code and VASP agreed within 0.05 eV on a centre and 1 point on a share nine times in ten, but another choice of orbitals often changes a share by 10 to 60% of itself, and typically moves a centre by 0.1 eV, or by 0.3 for an early metal's d and 0.7 for a metal's p."}, "notes": ["Our DFT code projects the states on free atoms' orbitals, made orthogonal by Löwdin's method, and our own script averages over energy, so counts and shares are approximate.", "A shell's centre is the mean energy of the middle 80% of its filled states, over all its element's atoms, and its marks are the means around their 10% and 90% points. Its count includes its share of the bonds, so a formally empty shell has one too.", "What a shell has below the lowest energy that is counted, as in the 2s bands of N, O and F, is left out, so its count can be short.", "Energies are from the valence-band top, and states are counted down to −12 eV, or −17 for As 4s. A shell may have gaps between its marks, so its centre is a mean and needn't be a level. Weight in a distant band can pull a mark far out, and the centre too.", "In reality the 5f states of Pa are much changed by spin–orbit coupling and by correlation, which are left out, so their figures are only a rough guide.", "The shares of the highest filled and the lowest empty state are means over any states that are degenerate with them. Those within 0.3 eV can differ, since a flatter band nearby can outweigh that state.", "The rest of the states lies in shells that aren't named, such as most elements' outer s, or in no orbital, as between the atoms. Most metals' empty p shells aren't projected on, so their neighbours' counts and shares take in part of that weight.", "The d shell of Pa is wide enough to take in part of the neighbours' states, so its weight in the filled states can be too high.", "The remaining notes are on the crystal's structure and ground state.", "Few compounds of Pa have been made, so a missing competing phase is likelier than usual.", "The ground state's two gaps alone don't show whether spin–orbit coupling has inverted the bands."], "caution": "The crystal's structure or ground state is in some doubt; see the notes after the results.", "values": {"filled_shells": {"Pa 6d": {"electrons_per_atom": 2.1, "centre_eV": -4.2, "lower_mark_eV": -8.1, "upper_mark_eV": -1.7}, "Pa 5f": {"electrons_per_atom": 1.6, "centre_eV": -2.45, "lower_mark_eV": -4.7, "upper_mark_eV": -1.0}, "As 4s": {"electrons_per_atom": 1.5, "centre_eV": -10.3, "lower_mark_eV": -10.6, "upper_mark_eV": -8.8}, "As 4p": {"electrons_per_atom": 4.0, "centre_eV": -2.07, "lower_mark_eV": -3.8, "upper_mark_eV": -1.0}, "N 2p": {"electrons_per_atom": 3.6, "centre_eV": -4.02, "lower_mark_eV": -5.2, "upper_mark_eV": -2.2}}, "shares_within_0.3_eV_of_the_valence_band_top_percent": {"As 4p": 54, "Pa 5f": 32, "N 2p": 6, "Pa 6d": 5, "the rest": 2}, "shares_within_0.3_eV_of_the_conduction_band_bottom_percent": {"Pa 5f": 76, "Pa 6d": 20, "As 4p": 2, "the rest": 2}, "shares_of_the_highest_filled_state_percent": {"As 4p": 56, "Pa 5f": 30, "N 2p": 7, "Pa 6d": 6, "the rest": 2}, "shares_of_the_lowest_empty_state_percent": {"Pa 5f": 67, "Pa 6d": 31, "the rest": 2}}, "structure": {"origin_choice": 2, "cell": {"a": 3.872, "c": 8.85}, "sites": [["Li", "2a", 0.75, 0.25, 0], ["Pa", "2c", 0.25, 0.25, 0.3634], ["As", "2c", 0.25, 0.25, 0.8082], ["N", "2b", 0.75, 0.25, 0.5]], "relaxed_in": "r²SCAN", "starting_structure": "a calculated one from the Alexandria database"}, "ground_state": {"method": "r²SCAN", "program": "our DFT code", "energy_above_hull_meV_per_atom": 0, "magnetic_order": "none"}, "notes_on_the_results": {"notes": ["The remaining notes are on the crystal's structure and ground state.", "In r²SCAN, a gap as narrow as this crystal's is often half the real one, or less."]}, "run_times": {"this_property": ["Our DFT code, r²SCAN single point with density of states (8 atoms, 256 k-points, 1,372-point k-mesh for the density of states): 10 s on 16 vCPUs (Intel Xeon)."]}}